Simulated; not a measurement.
{"material": "amorphous Sb₁₀Te₉₀", "nominal_atomic_percent": {"Sb": 10.0, "Te": 90.0}, "how_its_cells_were_made": "A learned potential (a NEP) cooled 6 melts of about 100 atoms (starting temperature 1200 K) at 0.7 to 6.3 K/ps, under 0.3 GPa, and another, PET-MAD, annealed them. VASP, in r²SCAN+rVV10 without spin, then relaxed each glass's atoms and volume at 0 K. The melts were cooled under a load, which was chosen to bring six trial glasses near their measured densities. So fast a quench leaves more disorder than a real glass has, and the composition may really crystallise or unmix.", "cell": "Number 4 of 5. One cell's values scatter about the glass's.", "atoms_in_the_cell": {"Sb": 10, "Te": 90}, "structure": {"method": "A learned potential's quench, last relaxed in r²SCAN+rVV10 by our DFT code.", "cubic_cell_side_angstrom": 15.423, "positions_angstrom": {"Sb": [[11.11, 12.02, 0.72], [3.62, 9.0, 3.14], [9.81, 7.95, 4.52], [5.65, 2.91, 9.61], [9.68, 14.33, 12.77], [5.47, 14.64, 10.53], [6.86, 10.45, 1.36], [11.24, 11.72, 9.83], [5.84, 13.29, 4.3], [9.2, 7.89, 11.25]], "Te": [[11.93, 9.31, 1.14], [15.27, 13.83, 7.64], [13.74, 4.82, 8.12], [5.05, 12.78, 1.57], [7.97, 3.52, 2.09], [11.05, 9.4, 8.03], [13.21, 7.93, 10.83], [7.43, 11.81, 7.67], [10.77, 4.46, 5.38], [0.21, 4.13, 14.75], [3.2, 10.45, 8.57], [2.75, 13.21, 10.5], [3.44, 12.75, 5.65], [11.48, 0.78, 3.58], [10.35, 10.71, 4.96], [6.18, 9.92, 4.04], [2.41, 4.79, 6.6], [3.51, 3.68, 2.12], [4.1, 8.4, 6.87], [10.66, 3.95, 2.35], [7.59, 12.41, 10.38], [5.96, 6.52, 4.32], [0.33, 10.64, 5.84], [7.94, 0.9, 9.68], [2.42, 13.2, 13.18], [6.19, 14.77, 13.29], [4.72, 8.51, 0.63], [8.1, 5.09, 10.82], [1.53, 13.86, 4.0], [11.98, 0.43, 9.55], [1.3, 6.57, 0.22], [1.32, 3.06, 3.69], [0.62, 0.13, 13.13], [5.49, 6.96, 8.72], [11.17, 9.93, 12.38], [14.81, 6.61, 2.35], [9.51, 8.05, 1.7], [4.17, 1.24, 7.72], [6.61, 5.95, 1.56], [11.3, 5.92, 11.58], [9.47, 1.74, 11.91], [2.38, 11.31, 1.93], [3.74, 5.74, 12.86], [0.69, 4.71, 11.95], [6.48, 15.36, 6.94], [0.01, 9.65, 1.83], [3.45, 8.69, 12.57], [13.63, 10.3, 3.9], [5.47, 0.65, 3.91], [1.77, 8.93, 10.32], [13.73, 3.25, 11.39], [13.38, 1.88, 13.78], [14.52, 9.39, 7.95], [14.05, 11.49, 9.81], [3.85, 2.67, 13.54], [1.16, 0.29, 0.43], [3.35, 5.13, 9.2], [11.17, 3.68, 14.76], [9.12, 12.11, 2.86], [9.18, 2.09, 6.26], [12.47, 6.06, 14.43], [4.58, 1.27, 1.29], [6.63, 5.59, 13.61], [8.61, 0.54, 3.64], [13.97, 0.39, 1.44], [10.4, 15.34, 15.34], [13.72, 12.42, 14.43], [14.87, 0.37, 9.48], [12.48, 13.89, 12.04], [11.07, 14.11, 7.71], [3.46, 1.53, 10.99], [5.21, 11.74, 13.62], [6.66, 2.22, 13.17], [12.45, 6.98, 4.73], [0.19, 10.72, 13.42], [10.17, 5.44, 8.84], [13.01, 2.99, 6.21], [7.45, 4.11, 7.19], [13.67, 13.06, 2.4], [5.72, 10.32, 11.34], [9.21, 11.32, 13.91], [12.44, 13.93, 4.88], [14.89, 7.96, 13.16], [5.43, 4.01, 5.29], [7.97, 7.98, 13.84], [8.24, 9.19, 7.95], [0.1, 6.32, 6.66], [14.49, 3.76, 2.2], [0.67, 0.39, 5.8], [7.91, 14.7, 0.99]]}}, "density": {"method": "The volume that VASP's r²SCAN+rVV10 gave after the learned potential's quench.", "known_error": "It was about 4% under the measured density in 32 chalcogenide glasses and films.", "g_per_cm3": 5.75}, "thermal_conductivity": {"method": "Calculated by the harmonic theory of Allen and Feldman, in r²SCAN+rVV10 without spin, by our plane-wave PAW DFT code. That relaxed the cell's atoms again at its volume, to 0.003 eV/Å, and found its force constants by perturbation theory, at 300 eV and Γ. They were interpolated to 4×4×4 wavevectors. The long-ranged forces of the Born charges are left out in this cell, where the filled and empty levels at that k-point, which may be a defect's, lie within 0.5 eV, and the levels there are smeared by 0.05 eV. A mode's diffusivity sums its couplings to the others by the heat flux, and we gave that sum's delta function a Gaussian's standard deviation of 0.25 meV, which is four spacings of the lower half of the modes. The modes have Bose–Einstein statistics, and the structure is frozen at every temperature. Anharmonicity, the long free paths of sound waves, any electrons' heat and a film's interfaces are left out.", "known_error": "It usually reads low, and it failed its check on changes. For about 35 chalcogenide glasses and films at room temperature, it gave a median of about 0.75 of the measured value, and 0.6 to 1.15 for eight in ten. Most bulk selenides read about 0.7, as did Ge₂Sb₂Te₅, the best-measured film, while one laboratory's films and two Te-rich glasses mostly read high. It followed the changes among bulk Ge–Ga–Se glasses, but among like tellurides it did worse than assuming none. Other temperatures are unchecked, and many such glasses soften or crystallise below 600 K.", "cautions": ["Some of these results are doubtful; see the notes after them."], "at_300_k_w_per_m_k": 0.142, "along_x_y_and_z_at_300_k_w_per_m_k": [0.137, 0.152, 0.136], "by_temperature_w_per_m_k": {"100 K": 0.135, "150 K": 0.139, "200 K": 0.141, "250 K": 0.142, "300 K": 0.142, "400 K": 0.142, "500 K": 0.143, "600 K": 0.143}, "notes_on_the_results": {"cautions": ["In this cell, some interpolated modes away from Γ are imaginary, and are left out."]}}, "notes_on_the_results": {"remarks": ["5 of the 6 melts showed Bragg peaks at first, and ended amorphous only when cooled again, faster.", "One melt gave no relaxation. The relaxation stalled."]}, "run_times": ["r²SCAN+rVV10 relaxation, perturbation theory and Allen–Feldman sums in our DFT code (100 atoms): 3,682 s on 16 vCPUs (AMD EPYC)."]}